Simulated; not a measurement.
{"formula": "La2TaVN5", "space_group": "P2_1", "property": "orbital make-up of the electronic states", "method": {"name": "r²SCAN, with Löwdin's projections of the states", "program": "our DFT code", "known_error": "In our tests on 61 crystals, our DFT code and VASP agreed within 0.05 eV on a centre and 1 point on a share nine times in ten, but another choice of orbitals often changes a share by 10 to 60% of itself, and typically moves a centre by 0.1 eV, or by 0.3 for an early metal's d and 0.7 for a metal's p."}, "notes": ["Our DFT code projects the states on free atoms' orbitals, made orthogonal by Löwdin's method, and our own script averages over energy, so counts and shares are approximate.", "A shell's centre is the mean energy of the middle 80% of its filled states, over all its element's atoms, and its marks are the means around their 10% and 90% points. Its count includes its share of the bonds, so a formally empty shell has one too.", "What a shell has below the lowest energy that is counted, as in the 2s bands of N, O and F, is left out, so its count can be short.", "Energies are from the Fermi level, and states are counted down to −12 eV. A shell may have gaps between its marks, so its centre is a mean and needn't be a level. Weight in a distant band can pull a mark far out, and the centre too.", "Densities of states are of both spins, and are converged to about 5%, except beside narrow peaks and in dips. Those at the Fermi level are averaged over about 0.1 eV, so beside a steep edge they take in its tail.", "The rest of the states lies in shells that aren't named, such as most elements' outer s, or in no orbital, as between the atoms. Most metals' empty p shells aren't projected on, so their neighbours' counts and shares take in part of that weight.", "The d shell of La is wide enough to take in part of the neighbours' states, so its weight in the filled states and at the Fermi level can be too high.", "The f shell of La is empty in the free atom, so its count is mixed in from other states, and its weight in the filled states and at the Fermi level depends much on the projection.", "These states are calculated without spin–orbit coupling, which would split Ta 5d.", "The remaining notes are on the crystal's structure and ground state.", "r²SCAN can give a metal moments that are too large, or that the real one lacks, and can choose the wrong order."], "caution": "The crystal's structure or ground state is in some doubt; see the notes after the results.", "values": {"filled_shells": {"La 5d": {"electrons_per_atom": 1.4, "centre_eV": -4.16, "lower_mark_eV": -5.8, "upper_mark_eV": -2.0}, "La 4f": {"electrons_per_atom": 0.2, "centre_eV": -3.28, "lower_mark_eV": -5.1, "upper_mark_eV": -1.6}, "Ta 5d": {"electrons_per_atom": 2.7, "centre_eV": -4.71, "lower_mark_eV": -6.0, "upper_mark_eV": -2.1}, "V 3d": {"electrons_per_atom": 3.2, "centre_eV": -4.43, "lower_mark_eV": -5.9, "upper_mark_eV": -1.5}, "N 2p": {"electrons_per_atom": 4.0, "centre_eV": -4.1, "lower_mark_eV": -5.8, "upper_mark_eV": -2.5}}, "states_at_the_fermi_level_per_eV_per_atom": 0.088, "mean_states_per_eV_per_atom_in_ranges_from_the_fermi_level": {"−1.5 to 0 eV": 0.074, "−0.3 to 0 eV": 0.074, "0 to 0.3 eV": 0.3, "0 to 1.5 eV": 0.48}, "shares_at_the_fermi_level_percent": {"V 3d": 38, "La 5d": 24, "Ta 5d": 16, "N 2p": 13, "La 4f": 4, "the rest": 4}, "states_at_the_fermi_level_per_eV_per_atom_of_its_element": {"La 5d": 0.097, "La 4f": 0.018, "Ta 5d": 0.13, "V 3d": 0.3, "N 2p": 0.021}}, "structure": {"cell": {"a": 8.673, "b": 10.482, "c": 10.981, "beta": 94.35}, "sites": [["La", "2a", 0.0738, 0, 0.3499], ["La", "2a", 0.1065, 0.6298, 0.3343], ["La", "2a", 0.1449, 0.1292, 0.9125], ["La", "2a", 0.1677, 0.4869, 0.9003], ["La", "2a", 0.324, 0.9988, 0.6049], ["La", "2a", 0.3556, 0.6208, 0.5856], ["La", "2a", 0.3916, 0.127, 0.1623], ["La", "2a", 0.4212, 0.494, 0.1431], ["Ta", "2a", 0.001, 0.2932, 0.4198], ["Ta", "2a", 0.2448, 0.2914, 0.6553], ["Ta", "2a", 0.2679, 0.7748, 0.8396], ["Ta", "2a", 0.4824, 0.2889, 0.8921], ["V", "2a", 0.0534, 0.3668, 0.1681], ["V", "2a", 0.1933, 0.8672, 0.0821], ["V", "2a", 0.3246, 0.3616, 0.4053], ["V", "2a", 0.424, 0.8626, 0.346], ["N", "2a", 0.0553, 0.7883, 0.9658], ["N", "2a", 0.0754, 0.3036, 0.757], ["N", "2a", 0.1003, 0.9225, 0.7392], ["N", "2a", 0.1099, 0.1582, 0.5276], ["N", "2a", 0.1219, 0.0141, 0.1251], ["N", "2a", 0.1272, 0.5129, 0.1254], ["N", "2a", 0.1471, 0.6565, 0.7254], ["N", "2a", 0.1507, 0.4227, 0.5097], ["N", "2a", 0.181, 0.8061, 0.4873], ["N", "2a", 0.1828, 0.2817, 0.2817], ["N", "2a", 0.301, 0.7835, 0.2099], ["N", "2a", 0.3233, 0.303, 0.0045], ["N", "2a", 0.3485, 0.9221, 0.991], ["N", "2a", 0.3682, 0.017, 0.3767], ["N", "2a", 0.3691, 0.1555, 0.7831], ["N", "2a", 0.3777, 0.5151, 0.3701], ["N", "2a", 0.3783, 0.6554, 0.9597], ["N", "2a", 0.4036, 0.42, 0.7579], ["N", "2a", 0.4389, 0.802, 0.7386], ["N", "2a", 0.4448, 0.2796, 0.5335]], "relaxed_in": "r²SCAN", "starting_structure": "a calculated one from the Alexandria database"}, "ground_state": {"method": "r²SCAN", "program": "our DFT code", "energy_above_hull_meV_per_atom": 49, "magnetic_order": "ferrimagnetic", "kind_of_order_is_decided_in_this_method": false}, "notes_on_the_results": {"notes": ["Within 1.5 eV of the Fermi level the density of states, per eV and atom and averaged over about 0.1 eV, is highest (0.61) at +1.35 eV. Unaveraged, it is under 0.002, as in a gap or a very light band, from about −1.98 to −1.08 eV.", "The remaining notes are on the crystal's structure and ground state.", "The crystal's relaxation began in space group Cmc2_1 with 18 atoms in the primitive cell, and didn't keep that symmetry.", "Its opposed V moments are equal, as in an antiferromagnet, and it counts as ferrimagnetic only because no symmetry relates their sites.", "Against the structure on which the magnetic orders were first compared, the lowest one's relaxation shifts atoms by up to 0.18 Å.", "The ground state's bands, in r²SCAN, touch or overlap only slightly, and that functional can close a real gap."]}, "run_times": {"this_property": ["Our DFT code, r²SCAN single point with density of states (72 atoms, 4×4×4 k-mesh, 336-point k-mesh for the density of states, spin-polarised): 73 min on 16 vCPUs (AMD EPYC)."]}}